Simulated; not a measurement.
{"formula": "SnO2", "space_group": "P4_2/mnm", "property": "the elastic constants, and the bulk, shear and Young's moduli", "method": {"name": "small strains, starting from the crystal as relaxed in vdW-DF2", "program": "VASP 6.6.1", "run_in": "vdW-DF2", "as_run": ["VASP strained the relaxed crystal, in vdW-DF2."], "in_general": "The cell is strained slightly along each independent direction, its atoms are relaxed, and the elastic constants are read from the stresses, in the ground state's own method and magnetic order. The moduli are Hill's means for a dense polycrystal at 0 K. They say how a perfect crystal gives at first, and nothing of when it yields or breaks. Our DFT code, VASP or ABINIT gives the forces and stresses, and our own scripts fit the constants to them. Outside our DFT code they also relax the atoms, and they correct VASP's stress for its cutoff."}, "notes": ["VASP strained the relaxed crystal, in vdW-DF2."], "caution": "Some of these results are doubtful; see the notes after them.", "values": {"bulk_modulus_in_GPa": 151, "shear_modulus_in_GPa": 77, "Young's_modulus_in_GPa": 197}, "structure": {"cell": {"a": 4.897, "c": 3.298}, "sites": [["Sn", "2a", 0, 0, 0], ["O", "4f", 0.3066, 0.3066, 0]], "relaxed_in": "vdW-DF2", "starting_structure": "a measured one from the Crystallography Open Database"}, "notes_on_the_results": {"notes": ["Elastic constants in GPa (atoms relaxed under strains of about 1%, x along a and y in the plane of a and b): C₁₁ = 186, C₁₂ = 126, C₁₃ = 107, C₃₃ = 333, C₄₄ = 77.9, C₆₆ = 165.", "A polycrystal, by Hill's mean: bulk modulus 151 GPa, shear modulus 76.8 GPa, Young's modulus 197 GPa, Poisson's ratio 0.28. The crystal is so anisotropic that the mean is only a rough guide, since Reuss's and Voigt's bounds put the shear modulus between 65.1 and 88.4 GPa."]}, "run_times": {"this_calculation": ["The learned potential PET-OMat, finite-difference Hessian to precondition DFT's relaxation, 4 runs (6 atoms): 10 to 11 s each on 4 vCPUs (AMD EPYC), summing to 41 s.", "VASP, vdW-DF2 relaxation in a fixed cell for the elastic constants, 4 runs (6 atoms, 4,116 k-points): from 6.8 min (3 steps) to 25 min (5 steps) on 16 vCPUs (AMD EPYC), summing to 60 min.", "Together these used 16 vCPU-hours."]}}